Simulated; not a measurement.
{"formula": "Hf2C", "space_group": "P-3m1", "property": "relaxed structure and formation energy", "method": {"name": "r²SCAN", "program": "dft", "known_error": "On alloys and other crystals with few anions or none in our tests, it missed measured formation enthalpies by 0.05 eV per atom and volumes by 1.5% on average. Its competing phases and elements may have used any of our builds. Put on one zero, their energies agreed within 0.13 meV per atom in nine of ten, but about one magnetic run in fifty ended in another state."}, "notes": ["A learned potential took the relaxation's first steps, and DFT finished it. No distortion of lower symmetry was looked for, except any that an order of spins or orbitals brings, so the crystal may be unstable against one.", "The values with spin–orbit coupling rest on a further run, with no atom moved. All the others leave it out.", "The hull is built from a list of measured and predicted phases of these elements, in the same method. Most of those were relaxed by a learned potential and then loosely by DFT, which in a few left the potential's cell as it was.", "In our tests the cohesive energies of 22 transition metals missed by 0.4 eV per atom on average, and a compound carries its elements' errors in proportion.", "The states at the Fermi level are averaged over about 0.1 eV.", "The formation energy is relative to hcp Hf and graphite."], "values": {"formation_energy_eV_per_atom": -0.727, "energy_above_hull_meV_per_atom": 47, "cohesive_energy_eV_per_atom": 7.51, "band_gap_eV": 0.0, "states_at_fermi_level_per_eV_per_atom": 0.57, "unenhanced_sommerfeld_coefficient_mJ_per_K2_per_mol_of_atoms": 1.35, "density_g_per_cm3": 12.41, "volume_Å3_per_atom": 16.46, "magnetic_order": "none", "formation_energy_with_spin_orbit_eV_per_atom": -0.731, "band_gap_with_spin_orbit_eV": 0.0, "states_at_fermi_level_with_spin_orbit_per_eV_per_atom": 0.6, "dimensions_of_bonding": 3, "is_polar": false, "nearest_neighbours_Å": {"Hf–C": 2.27}, "neighbours": {"Hf": "3 C at 2.27 Å and 12 Hf (3 at 3.15, 6 at 3.28 and 3 at 3.37 Å)", "C": "6 Hf at 2.27 Å [CHf₆ octahedron]"}, "lowest_mixture_of_other_formulas": [{"formula": "Hf3C2", "space_group": "Fddd", "share_of_atoms": 0.833, "formation_energy_eV_per_atom": -0.929, "structure_is_from": "Alexandria"}, {"formula": "Hf", "share_of_atoms": 0.167}], "energy_above_that_mixture_meV_per_atom": 47}, "structure": {"cell": {"a": 3.28, "c": 5.302}, "sites": [["Hf", "2d", "1/3", "2/3", 0.2374], ["C", "1a", 0, 0, 0]], "relaxed_in": "r²SCAN", "before_relaxation": {"source": "a calculated one, made by putting other elements into a structure from the Materials Project or the Crystallography Open Database and relaxing it with the learned potential PET-OMat", "space_group": "P-3m1", "cell": {"a": 3.283, "c": 5.323}, "sites": [["Hf", "2d", "1/3", "2/3", 0.2362], ["C", "1a", 0, 0, 0]]}}, "notes_on_the_results": {"notes": ["Through its 3 C, Hf shares edges with 3 Hf, and corners with 9 Hf (Hf–C–Hf 92 to 180°).", "Another structure of this formula, one built by analogy with a form of Ti₂C, in space group Fd-3m, lies 39 meV per atom below the crystal. That structure has a formation energy of −0.766 eV per atom and 16.5 Å³ per atom, and is listed with 12 atoms in its primitive cell. On its own mesh of k-points, that structure's gap is zero in r²SCAN.", "No lower state came from starting with parallel or opposed spins."]}, "run_times": {"relaxation_and_ground_state": ["r²SCAN single point, 11 runs: from 3 s (3 atoms, 756 k-points, light settings) to 17 s (6 atoms, 378 k-points, spin-polarised, light settings) on 4 vCPUs, summing to 82 s.", "r²SCAN relaxation, 2 runs (3 atoms): 7 s (847 k-points, 6 steps) and 32 s (5,200 k-points, 5 steps) on 4 vCPUs (Intel Xeon).", "r²SCAN single point with band energies (3 atoms, 1,125 k-points, bands at 529 k-points): 16 s on 4 vCPUs (Intel Xeon Platinum 8259CL).", "r²SCAN single point with density of states (3 atoms, 3,300 k-points): 8 s on 4 vCPUs (Intel Xeon 6975P-C).", "r²SCAN+SOC single point with density of states (3 atoms, 3,300 k-points): 44 s on 4 vCPUs (Intel Xeon 6975P-C).", "Together these used 13 vCPU-minutes."]}}